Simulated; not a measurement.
{"formula": "Cu2MoO5", "space_group": "C2/m", "property": "magnetic ground state among collinear orders", "method": {"name": "r²SCAN", "program": "dft", "known_error": "On insulators without a U in our tests, it told rightly whether a magnet has a net moment or is an antiferromagnet in 124 of 135, missed measured ordered moments by 0.4 μB on average, and gave an order to 9 of 22 that really have none."}, "notes": ["The moments are spins alone, and a site's is that within a sphere whose radius is about 0.4 of its atom's shortest bond.", "A label such as Cu1 counts that element's sites, in the structure's order."], "caution": "Some of these results are doubtful; see the notes after them.", "structure": {"cell": {"a": 9.503, "b": 6.498, "c": 8.078, "beta": 121.24}, "sites": [["Cu", "4e", 0.25, 0.25, 0], ["Cu", "4i", 0.0578, 0, 0.1991], ["Mo", "4i", 0.4088, 0, 0.69], ["O", "4i", 0.1549, 0, 0.0345], ["O", "4i", 0.2585, 0, 0.4408], ["O", "4i", 0.3184, 0, 0.8298], ["O", "8j", 0.036, 0.2748, 0.7525]], "relaxed_in": "r²SCAN", "starting_structure": "a calculated one from the Open Quantum Materials Database"}, "values": {"magnetic_order": "antiferromagnetic", "kind_of_order_is_decided_in_this_method": false, "net_moment_μB_per_formula_unit": 0.0, "site_moments_μB": {"Cu1": [0.62, -0.62], "Cu2": [0.63, -0.63], "O1": [0.22, -0.22], "O2": [0.03, -0.03], "O4": [0.05, -0.05, 0.02, -0.02]}, "list_of_orders": [{"order": "the ground state's order (spins opposed in none of the Cu2–Cu2 pairs at 2.83 Å, half of the Cu1–Cu2 pairs at 2.96 Å, none of the Cu1–Cu1 pairs at 4.76 Å, all of the Cu2–Cu2 pairs at 5.40 Å and none at 5.44 Å)", "energy_meV_per_magnetic_atom": -9.1}, {"order": "spins opposed in none of the Cu2–Cu2 pairs at 2.83 Å, half of the Cu1–Cu2 pairs at 2.96 Å, none of the Cu1–Cu1 pairs at 4.76 Å, none of the Cu2–Cu2 pairs at 5.40 Å and all at 5.44 Å", "energy_meV_per_magnetic_atom": -9.0}, {"order": "spins opposed in none of the Cu2–Cu2 pairs at 2.83 Å, half of the Cu1–Cu2 pairs at 2.96 Å, all of the Cu1–Cu1 pairs at 4.76 Å, none of the Cu2–Cu2 pairs at 5.40 Å and none at 5.44 Å", "energy_meV_per_magnetic_atom": -8.6}, {"order": "spins opposed in all of the Cu2–Cu2 pairs at 2.83 Å, none of the Cu1–Cu2 pairs at 2.96 Å, all of the Cu1–Cu1 pairs at 4.76 Å, all of the Cu2–Cu2 pairs at 5.40 Å and none at 5.44 Å", "energy_meV_per_magnetic_atom": -7.8}, {"order": "parallel spins", "energy_meV_per_magnetic_atom": 0}]}, "ground_state": {"method": "r²SCAN", "program": "dft", "energy_above_hull_meV_per_atom": 31}, "notes_on_the_results": {"notes": ["By their coarse meshes of k-points, the list's energies can be several meV off.", "The magnetic order is undecided, since the lowest states are too close to rank with confidence. One of them has a net moment of 1.0 μB per formula unit, and the values are for another. Spins are parallel out to 2.81 Å, and opposed in half of the Cu1–Cu2 pairs at 2.98 Å and in all of the Cu1–Cu1 pairs at 3.25 Å. The spins form (010) layers 1.6 Å apart, two up and two down.", "This is the lowest state found from 15 collinear starts. The list's distances and energies, per Cu, are from rougher runs with fewer k-points, on the structure relaxed from parallel spins. With the two compared states relaxed and with the full k-points, this state lies 13.2 meV per Cu below parallel spins. The gap depends on the order: in r²SCAN and on the same k-points, another state, with a net moment of 1.0 μB per formula unit, has a gap that is 0.08 eV narrower. The list leaves out further states, from −6.0 up.", "In its magnetic order, a distortion shifts atoms by up to 0.02 Å, which is averaged out in the structure that is given. Before that averaging, Cu1 has 6 O (4 at 1.95 to 1.99 and 2 at 2.41 to 2.44 Å).", "Without a U, the gap in r²SCAN of a compound with moments on an open d shell can be several times too narrow."]}}